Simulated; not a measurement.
{"property": "adsorption energy", "adsorbate": "F", "adsorbate_name": "fluorine atom", "adsorbate_formula": "F", "surface": "bare amorphous HfO₂", "series": ["Adsorption of single atoms on bare amorphous HfO₂, changing the element", "Adsorption of the radicals CH3, NH2, OH and F on bare amorphous HfO₂, changing the element", "Adsorption of F on bare HfO₂, changing its form and face", "Adsorption of F on amorphous HfO₂, changing how the surface is ended"], "definition": "The energy of the slab with one adsorbate, less those of the relaxed clean slab and the free adsorbate, so that a negative one means binding. It has no zero-point, thermal or spin–orbit term.", "method": "Plane-wave PAW DFT, with a dipole correction and Gaussian smearing of 0.01 eV, extrapolated to none. r²SCAN+rVV10 relaxed the slabs at a cutoff of 570 eV with the Γ point. rev-vdW-DF2, RPBE-D3, HSE06-D3 and ωB97M-V are self-consistent single points on those structures, at 510 eV (570 for ωB97M-V). D3 is the dftd3 library's, with zero damping for RPBE and Becke–Johnson damping for HSE06. The free adsorbate is in a box, at Γ. The DFT code's cutoffs are the middle of a smooth edge, and its single points have its search for lower electronic states. Its runs with the adsorbate are spin-polarised, with the total moment held.", "slab": "The slab was cut from a glass that the learned potential PET-MAD-S 1.6 quenched from the melt, and that r²SCAN+rVV10 relaxed to zero stress. Its lower part is held, and carries three split water molecules. That potential placed the water, and annealed the slab, and r²SCAN+rVV10 then chose among several forms. Its cell has 59 O, 28 Hf and 6 H, and one adsorbate on one side, which is 0.84 per nm².", "search": "The learned potential PET-MAD with D3 proposed poses from 64 starts and 8 further moves. DFT took a few steps in 10 trials, and went on to relax 3. The search didn't look for reactions with the surface or for sites beneath it, which may lie lower. Starts were put in contact, so a barrier may lie between the gas and a structure here.", "known_errors": "Against 25 measured energies of small molecules on bare MgO, TiO₂ and ZnO, r²SCAN+rVV10 passed our check. It missed them by 0.12 eV on average (20% of their mean), always binding too strongly, and changes between like cases by 0.08 eV (23%). The other methods' errors in the energies were 9% in rev-vdW-DF2, 17% in RPBE-D3, 24% in HSE06-D3 and 19% in ωB97M-V. None of those adsorbates had F, so this case counts as unchecked. In 76 adsorptions of molecules on silicon and, less often, its oxide and nitride, mostly weak ones, the mean differences from our values corrected to CCSD(T) were 8% (0.05 eV) for r²SCAN+rVV10, 10% for rev-vdW-DF2, 12% for ωB97M-V, 15% for RPBE-D3 and 17% for HSE06-D3. In 70 random cases, two searches that were at least as thorough as this one differed by over 0.05 eV in five (by up to 1.2 eV, or about 50%), and in a sixth only one of them found a minimum with the molecule whole. So a lower structure is missed in a few per cent or more. In 25 cases, 1.3 to 2 times the area moved the energy by 0.02 eV on average (1%), and 0.19 at most. In 27 cases on nine crystalline faces, a slab half as thick again moved it by 0.01 eV on average (1%) and 0.08 at most, but on rutile TiO₂(110) the thickness moved it by up to 0.3 eV (12%). ", "notes": ["This is one patch of 1.2 nm² of one glass, whose sites differ from each other and from other patches'."], "adsorption_energy_eV": {"r²SCAN+rVV10": -3.41, "rev-vdW-DF2": -3.37, "RPBE-D3": -3.04, "HSE06-D3": -3.15, "ωB97M-V": -3.14}, "agreement": "The 5 functionals agree on the sign. They span 0.37 eV, or 11% of r²SCAN+rVV10's value.", "the_same_from_half_of_F2_eV": {"r²SCAN+rVV10": -2.55, "rev-vdW-DF2": -2.19, "RPBE-D3": -2.06, "HSE06-D3": -2.38, "ωB97M-V": -2.32}, "in_r²SCAN+rVV10": {"geometry": {"about": "A bond here is a distance within 0.4 Å of the sum of two covalent radii, or 0.3 Å with H.", "binding": "It is bonded to 1 Hf of the surface.", "bonds_to_the_surface": {"adsorbate F to surface Hf (which had bonds to 6 O)": {"ang": [1.91], "bond_index_ICOBI": [0.83]}}, "height_of_its_lowest_F_over_the_outermost_O_ang": -0.14, "largest_move_in_the_slab_but_for_H_ang": {"O": 0.46}, "shortest_distance_to_its_periodic_images_ang": 10.82}, "parts_of_the_energy_eV": {"straining_the_slab": 2.22, "joining_the_two_in_those_shapes": -5.63}, "rVV10's_term_within_the_whole_eV": -0.08, "bader_charges_e": {"net_on_the_adsorbate's_atoms": -0.72, "at_its_closest_bonds_before_and_after": {"surface Hf (which had bonds to 6 O)": [2.65, 2.71]}}, "shift_of_the_vacuum_level_on_adsorption_eV": 0.34, "moments_muB": {"free_adsorbate": 1.0, "clean_slab": 0.0, "slab_with_the_adsorbate": 1.0, "of_which_on_the_adsorbate_by_hirshfeld": 0.0, "largest_on_an_atom_of_the_slab": {"O": 0.76}}, "vibrations": {"about": "Harmonic and unscaled. The slab is fixed. Modes against the surface are rough, and those under 100 cm⁻¹ aren't listed.", "adsorbed_per_cm": [587, 167, 134], "change_of_zero_point_energy_on_adsorption_eV": 0.06}, "other_relaxed_structures": [{"binding": "It is bonded to 1 Hf of the surface.", "closest_bonds": ["adsorbate F to surface Hf (which had bonds to 5 O), 1.90 Å"], "energy_from_the_same_zero_eV": -3.24}, {"binding": "It is bonded to 2 Hf of the surface. Within the slab 1 Hf–O bond opened and 1 Hf–O bond formed.", "closest_bonds": ["adsorbate F to surface Hf (which had bonds to 5 O), 2.12 Å", "adsorbate F to surface Hf (which had bonds to 7 O), 2.15 Å"], "energy_from_the_same_zero_eV": -2.96}], "structure": {"about": "In Å, from the slab's nearest atom, with z along the outward normal.", "cell_ang": [[11.045, 0.0, 0.0], [-0.301, 10.819, 0.0], [0.0, 0.0, 28.0]], "adsorbate": ["F 0.16 -0.26 1.89"], "nearest_atoms_of_the_slab": ["Hf 0.00 0.00 0.00", "O -0.87 1.89 0.51", "O -0.31 -2.03 -0.22", "O 3.05 -0.11 2.02", "O 1.92 -0.06 -0.50", "O 1.73 2.53 0.51", "O 1.77 -3.35 1.30", "O -1.94 -0.05 -0.99", "Hf 3.27 -1.81 1.08", "Hf 3.24 1.25 0.62"]}}, "orbital_levels_from_the_vacuum_eV": {"about": "A thin slab's edges differ from a thick crystal's, and may be those of either face. An empty level within 1.2 eV of the vacuum is left out.", "r²SCAN+rVV10": {"clean_slab_over_the_whole_zone": {"highest_filled": -7.07, "lowest_empty": -2.8}, "free_adsorbate": {"highest_filled": -10.74, "lowest_empty": -8.07}, "with_the_adsorbate_on_the_mesh": {"highest_filled": -7.44, "lowest_empty": -6.0, "shares_of_those_on_the_adsorbate": [0.0, 0.0]}}, "HSE06": {"clean_slab_over_the_whole_zone": {"highest_filled": -7.76, "lowest_empty": -2.43}, "free_adsorbate": {"highest_filled": -12.13, "lowest_empty": -7.11}, "with_the_adsorbate_on_the_mesh": {"highest_filled": -8.15, "lowest_empty": -5.39, "shares_of_those_on_the_adsorbate": [0.0, 0.0]}}}, "runs_below": "They are those on the slab with its adsorbate, and any that ran out of memory. The references' had like inputs, and are left out with their warnings. The first steps were stopped after six on purpose, which the DFT code can call a failure.", "run_times": ["search for poses with the learned potential PET-MAD-S 1.6.0 and D3 (94 atoms): 499 s on 16 vCPUs (AMD EPYC).", "r²SCAN+rVV10 first steps from several poses in the DFT code, 3 runs (94 atoms): 572 to 1,140 s each on 8 vCPUs (AMD EPYC, Intel Xeon).", "r²SCAN+rVV10 relaxation, 2 runs (94 atoms): 218 to 305 s each on 8 vCPUs (AMD EPYC).", "r²SCAN+rVV10 forces at displaced structures, for vibrations, in the DFT code (94 atoms): 538 s on 8 vCPUs (AMD EPYC).", "r²SCAN+rVV10 single point, 3 runs (94 atoms): 244 to 483 s each on 8 vCPUs (AMD EPYC).", "rev-vdW-DF2 and RPBE single points (94 atoms): 226 s on 8 vCPUs (AMD EPYC).", "HSE06 single point (94 atoms): 26 s on one H200.", "ωB97M-V single point (94 atoms): 92 s on one H200."]}